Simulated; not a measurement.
{"material": "amorphous Si₃₆Ge₂₄Te₄₀", "nominal_atomic_percent": {"Ge": 24.0, "Si": 36.0, "Te": 40.0}, "how_its_cells_were_made": "A learned potential (a NEP) cooled 6 melts of about 100 atoms (starting temperature 1200 K) at 0.7 K/ps, under 0.3 GPa, and another, PET-MAD, annealed them. VASP, in r²SCAN+rVV10 without spin, then relaxed each glass's atoms and volume at 0 K. The melts were cooled under a load, which was chosen to bring six trial glasses near their measured densities. So fast a quench leaves more disorder than a real glass has, and the composition may really crystallise or unmix.", "cell": "Number 6 of 6. One cell's values scatter about the glass's.", "atoms_in_the_cell": {"Ge": 24, "Si": 36, "Te": 40}, "structure": {"method": "A learned potential's quench, last relaxed in r²SCAN+rVV10 by our DFT code.", "cubic_cell_side_angstrom": 14.198, "positions_angstrom": {"Ge": [[7.5, 11.8, 10.9], [4.15, 7.44, 13.46], [2.82, 13.95, 7.87], [2.5, 1.44, 1.82], [12.79, 3.03, 12.62], [9.38, 12.73, 9.53], [4.44, 14.18, 1.4], [0.75, 7.04, 2.12], [6.33, 11.19, 3.36], [9.66, 13.45, 7.07], [8.66, 11.29, 6.35], [4.19, 8.51, 1.48], [12.94, 1.24, 5.92], [7.51, 9.43, 12.03], [6.95, 0.52, 7.29], [11.35, 1.85, 3.9], [10.91, 5.84, 2.76], [13.11, 6.58, 3.73], [5.69, 6.7, 8.81], [5.01, 0.46, 8.93], [2.51, 5.54, 3.04], [11.89, 5.14, 7.24], [3.8, 3.59, 2.21], [11.27, 11.44, 12.98]], "Si": [[13.65, 0.88, 12.0], [2.26, 3.58, 12.66], [8.87, 0.77, 0.29], [1.93, 7.18, 12.61], [0.3, 4.18, 13.77], [8.66, 10.92, 3.95], [11.19, 0.49, 0.45], [4.66, 7.98, 5.23], [10.99, 11.28, 10.57], [0.6, 10.24, 0.1], [10.37, 7.92, 5.38], [10.72, 9.04, 9.85], [3.03, 11.5, 5.33], [4.49, 6.84, 3.18], [12.66, 13.41, 13.34], [11.72, 3.6, 2.27], [7.73, 9.79, 0.24], [11.41, 1.72, 9.52], [13.24, 0.27, 9.78], [9.36, 11.52, 0.34], [8.13, 0.23, 2.42], [2.15, 5.33, 5.44], [6.07, 13.56, 3.05], [5.27, 4.25, 8.28], [9.52, 12.55, 2.51], [1.84, 9.22, 1.91], [4.21, 3.71, 14.02], [0.14, 6.49, 13.99], [9.67, 8.92, 3.28], [12.55, 9.63, 13.93], [5.66, 10.39, 1.21], [9.08, 7.82, 11.08], [12.56, 7.59, 12.76], [3.15, 13.87, 5.46], [5.01, 10.31, 5.16], [11.18, 2.81, 0.17]], "Te": [[0.02, 3.14, 1.87], [9.23, 8.83, 7.55], [1.51, 9.64, 11.98], [12.15, 12.85, 6.18], [8.75, 3.13, 13.72], [13.88, 4.53, 5.37], [12.05, 4.0, 10.37], [0.5, 12.73, 0.5], [4.77, 2.72, 10.25], [13.33, 11.91, 9.83], [2.04, 5.39, 10.79], [5.77, 5.48, 13.08], [5.05, 12.65, 10.62], [1.14, 10.75, 3.84], [9.43, 0.85, 10.8], [3.95, 11.93, 0.18], [5.36, 0.89, 4.99], [1.37, 0.75, 4.14], [7.6, 13.01, 13.37], [6.0, 4.82, 3.15], [12.88, 7.77, 10.14], [10.24, 6.65, 13.06], [8.03, 7.74, 1.77], [7.33, 3.17, 7.3], [2.23, 11.35, 7.74], [10.85, 2.5, 7.19], [0.8, 1.4, 8.37], [5.46, 1.49, 13.67], [8.71, 1.96, 4.1], [12.81, 8.37, 5.71], [4.98, 9.14, 11.64], [6.16, 11.19, 7.22], [9.92, 5.43, 5.27], [2.52, 7.58, 6.59], [8.15, 5.87, 9.75], [11.99, 9.51, 2.24], [3.3, 3.51, 6.75], [1.96, 1.05, 12.28], [11.82, 13.65, 2.73], [6.67, 6.91, 6.25]]}}, "density": {"method": "The volume that VASP's r²SCAN+rVV10 gave after the learned potential's quench.", "known_error": "It was about 4% under the measured density in 32 chalcogenide glasses and films.", "g_per_cm3": 4.56}, "thermal_conductivity": {"method": "Calculated by the harmonic theory of Allen and Feldman, in r²SCAN+rVV10 without spin, by our plane-wave PAW DFT code. That relaxed the cell's atoms again at its volume, to 0.003 eV/Å, and found its force constants by perturbation theory, at 300 eV and Γ. They were interpolated to 4×4×4 wavevectors, with the long-ranged forces of the Born charges. A mode's diffusivity sums its couplings to the others by the heat flux, and we gave that sum's delta function a Gaussian's standard deviation of 0.48 meV, which is four spacings of the lower half of the modes. The modes have Bose–Einstein statistics, and the structure is frozen at every temperature. Anharmonicity, the long free paths of sound waves, any electrons' heat and a film's interfaces are left out.", "known_error": "It usually reads low, and it failed its check on changes. For about 35 chalcogenide glasses and films at room temperature, it gave a median of about 0.75 of the measured value, and 0.6 to 1.15 for eight in ten. Most bulk selenides read about 0.7, as did Ge₂Sb₂Te₅, the best-measured film, while one laboratory's films and two Te-rich glasses mostly read high. It followed the changes among bulk Ge–Ga–Se glasses, but among like tellurides it did worse than assuming none. Other temperatures are unchecked, and many such glasses soften or crystallise below 600 K.", "at_300_k_w_per_m_k": 0.166, "along_x_y_and_z_at_300_k_w_per_m_k": [0.178, 0.165, 0.154], "by_temperature_w_per_m_k": {"100 K": 0.146, "150 K": 0.156, "200 K": 0.161, "250 K": 0.164, "300 K": 0.166, "400 K": 0.167, "500 K": 0.168, "600 K": 0.169}}, "dielectric_response": {"method": "Perturbation theory in r²SCAN+rVV10 by our DFT code, on one shifted k-point, with the ions' part from the harmonic modes at Γ. One soft mode can dominate that part in a cell.", "known_error": "These weren't checked against measurements, and defect levels in a quenched cell's gap can inflate them. In 99 chalcogenide cells the electronic constant was a median 6% above that of a method in VASP, and the static one 9%. In this cell, the program warned that the k-points may be too few for this response.", "electronic_dielectric_constant": 14.2, "static_dielectric_constant": 17.6, "mean_born_charges_e": {"Ge": 0.96, "Si": 0.87, "Te": -1.36}}, "run_times": ["r²SCAN+rVV10 relaxation, perturbation theory with a field and Allen–Feldman sums in our DFT code (100 atoms): 903 s on 16 vCPUs (AMD EPYC)."]}